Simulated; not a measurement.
{"formula": "NaCaVF6", "space_group": "P4_2nm", "property": "magnetic ordering temperature, exchange couplings and magnons", "method": {"name": "r²SCAN+U (U = 1 eV on V) fit to collinear orders' energies, with a classical Monte Carlo", "program": "The DFT code and UppASD 6.0.2", "known_error": "On oxides and fluorides with a U it was mostly too low, and came within a quarter of the measured ordering temperature for 7 of 9 in our first test but only 1 of 11 in a second, where it gave 0.1 to 2 times the measured one, and it was far too high for a ferromagnetic iodide."}, "notes": ["These values belong to the calculated collinear order, which may well not be the real one, and another order would have others.", "The couplings are from the energies of collinear orders, with the relaxed crystal held. 12 runs were made, in cells of up to 36 atoms. The k-meshes have 24 to 75 points.", "The model leaves out anisotropy, which can hold a collinear order against a small gain.", "The Curie–Weiss temperature is much rougher than an ordering temperature, and can have the wrong sign where couplings compete.", "A coupling's neighbours are the number of such pairs that an atom of its first site has, on average.", "With the same couplings, quantum spins S would have mean-field and Curie–Weiss temperatures (S + 1)/S times as large as these classical ones.", "With a U the couplings and magnons may still be too strong. Classical spins order too low, which can hide that in the temperature.", "The remaining notes are on the crystal's structure and ground state.", "In our tests on five chlorides and bromides, the gap in r²SCAN with a U was up to 1.5 eV too narrow. We have tested no fluoride, whose gap may be several eV too narrow.", "r²SCAN+U can choose the wrong magnetic order, or give one to a crystal that really has none."], "caution": "Some of these results are doubtful; see the notes after them.", "structure": {"cell": {"a": 4.98, "c": 10.007}, "sites": [["Na", "2a", 0, 0, 0], ["Ca", "2a", 0, 0, 0.3326], ["V", "2a", 0, 0, 0.6666], ["F", "4c", 0.1838, 0.1838, 0.5194], ["F", "4c", 0.1857, 0.1857, 0.8124], ["F", "4c", 0.2253, 0.2253, 0.1691]], "relaxed_in": "r²SCAN+U (U = 1 eV on V)", "starting_structure": "a calculated one from the Alexandria database"}, "values": {"curie_temperature_K": null, "mean_field_temperature_K": null, "curie_weiss_temperature_K": 0.032, "model_keeps_the_order": false, "magnon_bandwidth_meV": null, "mean_spins_with_what_they_induce_μB": {"V": 2.0}, "chief_couplings": [{"pair": "V–V", "distance_Å": 4.98, "neighbours": 4, "J_meV": -0.01}, {"pair": "V–V", "distance_Å": 6.12, "neighbours": 8, "J_meV": 0.01}, {"pair": "V–V", "distance_Å": 7.04, "neighbours": 2, "J_meV": 0.01}]}, "ground_state": {"method": "r²SCAN+U", "program": "dft", "energy_above_hull_meV_per_atom": 21, "magnetic_order": "ferromagnetic", "kind_of_order_is_decided_in_this_method": false}, "notes_on_the_results": {"notes": ["They are fitted to E = −Σ J e·e over pairs of unit vectors, so a positive J favours parallel spins. There are 4 couplings, out to 7.0 Å, which take in those of longer bonds. The fit has no separate term for one bond within that reach, at 7.04 Å, so its coupling is either missing or taken in by others. The fit misses the energies by 0.00 meV per spin, where those energies span 0.06 meV per spin.", "All of one atom's couplings add up to: V +0.01 meV.", "Cooled in UppASD, the model ends in another collinear order, 0.02 meV per spin below this order. That gain is 85.0% of the cooled state's energy. In that state the V–V pairs at 4.98 Å that are parallel in this order have a mean cosine of −1.00, and the V–V pairs at 6.12 Å that are parallel in this order have a mean cosine of 0.00.", "In a classical Monte Carlo (UppASD) the cooled state orders at 0.11 K, against 0.21 K in mean field. Since that state isn't the collinear order that was calculated, neither of its temperatures is given as a value. In one direction its order has next to no stiffness, since its layers or chains are hardly coupled or since couplings cancel, and a lone layer or chain of such spins never quite orders. So the Monte Carlo's figure is only an estimate: the temperature at which the order spreads across the finite sample that was simulated, or across one of its layers. Whether and where the real crystal orders would depend on its anisotropy and on quantum fluctuations, which are left out.", "The remaining notes are on the crystal's structure and ground state.", "The magnetic order is undecided, since the lowest states are too close to rank with confidence."]}, "run_times": {"this_property": ["r²SCAN+U single point, 2 runs (18 atoms, 75 k-points, spin-polarised): 37 to 53 s each on 4 vCPUs (Intel Xeon).", "r²SCAN+U single point, 10 runs (36 atoms, spin-polarised): from 11 s (36 k-points) to 41 s (32 k-points) on 16 vCPUs, summing to 4.0 min.", "UppASD, classical Heisenberg Monte Carlo temperature scan with the model's ground state (2 spins and 14 couplings per cell, supercells of some thousands of spins): 66 s on 16 vCPUs (AMD EPYC).", "Together these used 88 vCPU-minutes."]}}